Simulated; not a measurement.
{"formula": "Ba2Zn3Ga2", "space_group": "C2/m", "property": "relaxed structure and formation energy", "method": {"name": "r²SCAN", "program": "dft", "known_error": "On alloys and other crystals with few anions or none in our tests, it missed measured formation enthalpies by 0.05 eV per atom and volumes by 1.5% on average. Its competing phases and elements may have used any of our builds. Put on one zero, their energies agreed within 0.13 meV per atom in nine of ten, but about one magnetic run in fifty ended in another state."}, "notes": ["A learned potential took the relaxation's first steps, and DFT finished it. No distortion of lower symmetry was looked for, except any that an order of spins or orbitals brings, so the crystal may be unstable against one.", "The hull is built from a list of measured and predicted phases of these elements, in the same method. Most of those were relaxed by a learned potential and then loosely by DFT, which in a few left the potential's cell as it was.", "The states at the Fermi level are averaged over about 0.1 eV.", "A label such as Zn1 counts that element's sites, in the structure's order.", "The formation energy is relative to bcc Ba, hcp Zn and α-Ga.", "Our list of phases has no other structure of this formula, so none was compared."], "caution": "Some of these results are doubtful; see the notes after them.", "structure": {"cell": {"a": 12.541, "b": 4.291, "c": 7.093, "beta": 102.75}, "sites": [["Ba", "4i", 0.3194, 0, 0.2714], ["Zn", "2a", 0, 0, 0], ["Zn", "4i", 0.0462, 0, 0.3611], ["Ga", "4i", 0.4087, 0, 0.8289]], "relaxed_in": "r²SCAN", "before_relaxation": {"source": "a calculated one from the Alexandria database", "space_group": "C2/m", "cell": {"a": 12.49, "b": 4.404, "c": 7.169, "beta": 103.69}, "sites": [["Ba", "4i", 0.3202, 0, 0.2724], ["Zn", "2a", 0, 0, 0], ["Zn", "4i", 0.0492, 0, 0.3642], ["Ga", "4i", 0.4048, 0, 0.8282]]}}, "values": {"formation_energy_eV_per_atom": -0.323, "energy_above_hull_meV_per_atom": 71, "cohesive_energy_eV_per_atom": 2.35, "band_gap_eV": 0.0, "states_at_fermi_level_per_eV_per_atom": 0.64, "unenhanced_sommerfeld_coefficient_mJ_per_K2_per_mol_of_atoms": 1.5, "density_g_per_cm3": 5.44, "volume_Å3_per_atom": 26.59, "magnetic_order": "ferromagnetic", "kind_of_order_is_decided_in_this_method": false, "net_moment_μB_per_formula_unit": 0.41, "dimensions_of_bonding": 3, "is_polar": false, "nearest_neighbours_Å": {"Zn–Zn": 2.5, "Zn–Ga": 2.6, "Ba–Zn": 3.51}, "neighbours": {"Ba": "8 Zn at 3.51 to 4.04 Å, 5 Ga at 3.52 to 3.86 Å and 6 Ba (2 at 4.29, 2 at 4.42 and 2 at 4.54 Å)", "Zn1": "2 Zn at 2.50 Å, 4 Ga at 2.60 Å and 4 Ba at 3.92 Å", "Zn2": "2 Zn at 2.50 Å, 2 Ga at 2.66 Å and 5 Ba (4 at 3.51 and 1 at 3.62 Å)", "Ga": "4 Zn (2 at 2.60 and 2 at 2.66 Å), 1 Ga at 2.95 Å and 5 Ba at 3.52 to 3.86 Å"}, "lowest_mixture_of_other_formulas": [{"formula": "BaZn5", "space_group": "Cmcm", "share_of_atoms": 0.514, "formation_energy_eV_per_atom": -0.26, "structure_is_from": "the Materials Project"}, {"formula": "Ba5Ga6", "space_group": "P6_3/mcm", "share_of_atoms": 0.314, "formation_energy_eV_per_atom": -0.515, "structure_is_from": "the Materials Project"}, {"formula": "BaGa2", "space_group": "P6/mmm", "share_of_atoms": 0.171, "formation_energy_eV_per_atom": -0.577, "structure_is_from": "the Materials Project"}], "energy_above_that_mixture_meV_per_atom": 71}, "notes_on_the_results": {"notes": ["The magnetic order is undecided, since no order with opposed spins was tried. DFT often gives a metal weak moments that the real one lacks, so this one's may not be real."]}, "run_times": {"relaxation_and_ground_state": ["The learned potential PET-MAD, first guess at the structure, which DFT may not use (7 atoms): 12 s on 4 vCPUs (AMD EPYC).", "r²SCAN single point, 4 runs (7 atoms): from 8 s (192 k-points, light settings) to 19 s (72 k-points, spin-polarised) on 4 vCPUs (AMD EPYC), summing to 60 s.", "r²SCAN single point (7 atoms, 560 k-points, spin-polarised): 33 s on 16 vCPUs (AMD EPYC).", "r²SCAN relaxation (7 atoms, 225 k-points, spin-polarised, 6 steps): 20 s on 16 vCPUs (AMD EPYC).", "r²SCAN single point with band energies (7 atoms, 560 k-points, bands at 348 k-points, spin-polarised): 37 s on 16 vCPUs (AMD EPYC).", "Together these used 29 vCPU-minutes."]}}